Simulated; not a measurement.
{"formula": "KCl", "space_group": "Fm-3m", "property": "orbital make-up of the electronic states", "method": {"name": "r²SCAN+rVV10, with Löwdin's projections of the states", "program": "our DFT code", "known_error": "In our tests on 61 crystals, our DFT code and VASP agreed within 0.05 eV on a centre and 1 point on a share nine times in ten, but another choice of orbitals often changes a share by 10 to 60% of itself, and typically moves a centre by 0.1 eV, or by 0.3 for an early metal's d and 0.7 for a metal's p."}, "notes": ["Our DFT code projects the states on free atoms' orbitals, made orthogonal by Löwdin's method, and our own script averages over energy, so counts and shares are approximate.", "A shell's centre is the mean energy of the middle 80% of its filled states, over all its element's atoms, and its marks are the means around their 10% and 90% points. Its count includes its share of the bonds, so a formally empty shell has one too.", "Energies are from the valence-band top, and states are counted down to −17 eV. A shell may have gaps between its marks, so its centre is a mean and needn't be a level. Weight in a distant band can pull a mark far out, and the centre too.", "The shares of the highest filled and the lowest empty state are means over any states that are degenerate with them. Those within 0.3 eV can differ, since a flatter band nearby can outweigh that state.", "The remaining notes are on the crystal's structure and ground state.", "The gap of a halide in r²SCAN+rVV10 is typically 25 to 35% too narrow, by our tests."], "caution": "Some of these results are doubtful; see the notes after them.", "values": {"filled_shells": {"K 3p": {"electrons_per_atom": 6.0, "centre_eV": -10.8, "lower_mark_eV": -10.9, "upper_mark_eV": -10.7}, "Cl 3p": {"electrons_per_atom": 5.8, "centre_eV": -0.44, "lower_mark_eV": -0.8, "upper_mark_eV": -0.2}}, "shares_within_0.3_eV_of_the_valence_band_top_percent": {"Cl 3p": 99, "the rest": 1}, "shares_within_0.3_eV_of_the_conduction_band_bottom_percent": {"Cl 3p": 2, "the rest": 98}, "shares_of_the_highest_filled_state_percent": {"Cl 3p": 99, "the rest": 1}, "shares_of_the_lowest_empty_state_percent": {"the rest": 100}}, "structure": {"cell": {"a": 6.235}, "sites": [["K", "4a", 0, 0, 0], ["Cl", "4b", 0.5, 0.5, 0.5]], "relaxed_in": "r²SCAN+rVV10", "starting_structure": "a measured one from the Crystallography Open Database"}, "ground_state": {"method": "r²SCAN+rVV10", "program": "our DFT code", "energy_above_hull_meV_per_atom": 0, "magnetic_order": "none"}, "notes_on_the_results": {"notes": ["The highest energy at which K 3p holds most of the states is −10.52 eV, and the next band begins 9.40 eV above that.", "The rest of the states lies in shells that aren't named, such as most elements' outer s, or in no orbital, as between the atoms. At the conduction-band bottom it is so large that the named shells are a poor description. Most metals' empty p shells aren't projected on, so their neighbours' counts and shares take in part of that weight.", "The remaining notes are on the crystal's structure and ground state.", "Learned potentials relaxed some other structures of this formula and put them higher, and DFT didn't calculate them, so one may still be lower."]}, "run_times": {"this_property": ["Our DFT code, r²SCAN+rVV10 single point with density of states (2 atoms, 7×7×7 k-mesh, 16×16×16 k-mesh for the density of states): 3 s on 4 vCPUs (AMD EPYC)."]}}